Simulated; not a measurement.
{"formula": "VPd9Ga2", "space_group": "P4/mmm", "property": "Bader charges", "method": {"name": "r²SCAN, with Bader's analysis of the density", "program": "our DFT code", "known_error": "In our tests on over 100 crystals, our DFT code's and VASP's mean charges of an element differed by 0.01 e in the median, and by about 0.3 e at most, in perchlorates, where our DFT code's match a calculation with all the electrons."}, "notes": ["Sites are numbered by element in the order of the structure's list, and are given only where an element's atoms differ by 0.05 e or more.", "A Bader charge is not an oxidation state: in a salt it's usually smaller, and in an alloy it also counts how the atoms share the space.", "Our own script averages the atoms' charges, and gives any maximum of the density on a bond between two like atoms of a non-metal or metalloid to those atoms.", "Electrons between the atoms, as in an electride, count as an atom's unless the density has a maximum there.", "The remaining notes are on the crystal's structure and ground state.", "r²SCAN can give a metal moments that are too large, or that the real one lacks, and can choose the wrong order."], "structure": {"cell": {"a": 3.875, "c": 11.654}, "sites": [["V", "1a", 0, 0, 0], ["Pd", "1c", 0.5, 0.5, 0], ["Pd", "2e", 0, 0.5, 0.5], ["Pd", "2h", 0.5, 0.5, 0.3313], ["Pd", "4i", 0, 0.5, 0.1631], ["Ga", "2g", 0, 0, 0.338]], "relaxed_in": "r²SCAN", "starting_structure": "a calculated one, made by putting other elements into a structure from the Materials Project or the Crystallography Open Database and relaxing it with the learned potential PET-OMat"}, "values": {"mean_charges_e": {"V": 1.31, "Pd": -0.29, "Ga": 0.67}, "charges_of_unlike_sites_e": {"Pd1": -0.37, "Pd2": -0.25, "Pd3": -0.25, "Pd4": -0.32}, "mean_basin_volumes_Å3": {"V": 9.9, "Pd": 15.7, "Ga": 12.1}}, "ground_state": {"method": "r²SCAN", "program": "our DFT code", "energy_above_hull_meV_per_atom": 18, "magnetic_order": "antiferromagnetic"}, "run_times": {"this_property": ["Our DFT code, r²SCAN single point with Bader charges (24 atoms, 294 k-points, spin-polarised): 63 s on 16 vCPUs (AMD EPYC)."]}}